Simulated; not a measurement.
{"formula": "Ba2Zn3Al2", "space_group": "C2/m", "property": "optical response and colour of a metal", "method": {"name": "r²SCAN", "program": "dft", "known_error": "In our tests on 21 metals, its reflectance near 633 nm missed the measured one by 4 percentage points in the median, but by 19 to 28 in copper, TiN and AuAl₂, and in an earlier test by 38 in VN."}, "notes": ["The spectrum is that of independent particles, without local fields or spin–orbit coupling. The free electrons' damping isn't calculated, but taken as 0.1 eV. The transitions between bands are smeared by 0.1 eV, and their lifetimes, which would smooth peaks and dips, are left out.", "A reflectance is a flat surface's at normal incidence, and the colour is that of its mirror reflection in daylight. They and ε are means over polarisations. The film is free-standing and has that mean ε, and the sunlight is AM1.5G. The sphere is far smaller than the wavelength, and a value for a range is a mean over photon energy. The dip is the lowest clear local minimum from 390 to 750 nm, and its place is only rough.", "The lowest plasmon is taken as the first energy at which ε₁ rises through zero with an ε₂ under 2, or under 5 if that zero is sharp. The strongest peak of energy loss can lie far higher. Over 8 eV ε₁ often grazes zero, so the plasmon can be many eV wide, and another zero could have counted. Its energy hasn't been tested against measurement."], "structure": {"cell": {"a": 12.144, "b": 4.523, "c": 7.128, "beta": 116.49}, "sites": [["Ba", "4i", 0.3554, 0, 0.1978], ["Zn", "2a", 0, 0, 0], ["Zn", "4i", 0.0849, 0, 0.405], ["Al", "4i", 0.3219, 0, 0.6586]], "relaxed_in": "r²SCAN", "starting_structure": "a calculated one from the Alexandria database"}, "values": {"unscreened_plasma_energy_of_free_electrons_eV": 3.82, "least_unscreened_plasma_energy_over_polarisations_eV": 3.19, "polarisation_of_plasmon_and_onset": "in the direction in which the crystal conducts best", "lowest_plasmon_eV": 10.36, "interband_onset_eV": null, "reflectance_percent": {"450 nm": 55, "550 nm": 58, "633 nm": 58, "650 nm": 59}, "permittivity_at_633_nm": {"ε1": -5.7, "ε2": 19}, "dip_in_reflectance": {"wavelength_nm": 410, "reflectance_percent": 52}, "interband_ε2": {"0.5 eV": 77, "0.75 eV": 44, "1 eV": 32, "1.25 eV": 26, "1.5 eV": 24, "2 eV": 18, "3 eV": 11, "5 eV": 4.1}, "plasmonic_quality_−ε1/ε2_at_633_nm": 0.31, "colour_CIELAB": {"L*": 81, "a*": -1, "b*": 3, "C*": 3}, "sunlight_absorbed_by_an_opaque_piece_percent": 38, "daylight_through_a_10_nm_film_percent": 26, "width_of_hyperbolic_range_eV": 0.0, "absorption_of_a_small_sphere_in_water_um2_per_um3": {"400 to 700 nm": 19, "700 to 1350 nm": 5.6}, "mean_interband_ε2_from_800_to_2500_nm": 37}, "ground_state": {"method": "r²SCAN", "program": "dft", "energy_above_hull_meV_per_atom": 116, "magnetic_order": "none"}, "notes_on_the_results": {"notes": ["The free electrons' plasma energy is 3.82 eV (4.3 along b, 3.9 at 41° from a and 3.2 at 14° from c). The plasmon is given for light polarised in the direction in which the crystal conducts best. With the transitions between bands, the lowest plasmon lies at 10.36 eV, where that polarisation's ε₁ rises through zero and ε₂, with the free electrons' part, is 0.55.", "For light polarised in the direction in which the crystal conducts best, the ε₂ of the transitions between bands is already over 1 at 0.3 eV, the lowest energy that is looked at, so no onset is given. A clear window, in which it stays under 1 just above the plasmon, is looked for only where the plasmon lies under 5 eV.", "At 633 nm, by axis, ε is −10 + 22i at 47° from c, −6.4 + 19i along b and −0.46 + 15i at 21° from a. Depending on the polarisation, the reflectance runs from 50 to 65%, a contrast of 15 points.", "The absorption of a small sphere of it in water has no strong, clear peak between 0.5 and 5 eV, but rises to 133 μm² per μm³ by 5 eV. The sphere's plasmon needs ε₁ near −3.5 and a small ε₂.", "From 2.00 eV to 2.18 eV, ε₁ is negative for one polarisation and positive for another, and that is the widest of several such stretches. But to count as hyperbolic it has to be larger in size than ε₂ in both, and no such range is 0.05 eV wide. Within that stretch it comes nearest at 2.08 eV, where ε is −11 + 19i at 45° from c and 0.63 + 16i at 19° from a."]}, "run_times": {"this_property": ["r²SCAN single point with independent-particle optics (7 atoms, 360 k-points, 91 bands, k·p interpolation between the k-points): 93 s on 4 vCPUs (Intel Xeon)."]}}